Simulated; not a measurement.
{"formula": "Y2Ir3PtSi4", "space_group": "P-4m2", "property": "Mössbauer parameters", "of": {"nucleus": "193Ir"}, "method": {"name": "r²SCAN", "program": "dft", "known_error": "These runs use's own PAW data, which differ from the ground state's."}, "notes": ["Spin–orbit coupling is left out, which can move the gradients at and beside Ir and Pt. In our tests it moved some heavy elements' by next to nothing, and Bi's in Bi₂Se₃ by over half."], "values": {"sites": {"Ir1": {"isomer_shift_mm_per_s": -0.27, "quadrupole_splitting_mm_per_s": -1.08, "Vzz_1e21_V_per_m2": -6.99, "asymmetry": 0, "Vzz_axis": "along c"}, "Ir2": {"isomer_shift_mm_per_s": 1.34, "quadrupole_splitting_mm_per_s": -0.26, "Vzz_1e21_V_per_m2": -1.7, "asymmetry": 0.06, "Vzz_axis": "at right angles to c"}}, "mean_isomer_shift_mm_per_s": 0.81}, "structure": {"cell": {"a": 4.085, "c": 9.991}, "sites": [["Y", "2g", 0, 0.5, 0.2582], ["Ir", "1a", 0, 0, 0], ["Ir", "2g", 0, 0.5, 0.6281], ["Pt", "1b", 0.5, 0.5, 0], ["Si", "1c", 0.5, 0.5, 0.5], ["Si", "1d", 0, 0, 0.5], ["Si", "2g", 0, 0.5, 0.8626]], "relaxed_in": "r²SCAN", "starting_structure": "a calculated one from the Alexandria database"}, "ground_state": {"method": "r²SCAN", "program": "dft", "energy_above_hull_meV_per_atom": 51, "magnetic_order": "none"}, "notes_on_the_results": {"notes": ["The parameters are for atoms at rest. Velocities are for the γ ray of 73 keV. The splitting has the sign of eQVzz, for the ground level's tabulated quadrupole moment Q of +751 mb (Stone, IAEA, INDC(NDS)-0833, 2021). A site's number counts its element's sites in the structure's order.", "By Löwdin's projections in the DFT code, Ir1's d orbitals hold 8.11 electrons, and dxy + dx²−y² − (dxz + dyz)/2 − dz² is −0.16, with z along the axis of Vzz; Ir2's d orbitals hold 8.16 electrons, and dxy + dx²−y² − (dxz + dyz)/2 − dz² is +0.01, with z along the axis of Vzz. These counts move charge from anions to cations, so they compare only between sites with like neighbours, and to about 0.03 electron. A positive imbalance makes Vzz more positive, but uneven p orbitals, which aren't counted, often outweigh it.", "The isomer shift is against Ir metal, from the density at the nucleus by a straight line that is fitted to the measured shifts of 7 sites. So few sites make the known error itself unsure, and five of them are complex ions, which we calculated in salts of our own choice."]}, "run_times": {"this_property": ["r²SCAN single point with electric field gradients (10 atoms, 2,352 k-points): 82 s on 4 vCPUs (Intel Xeon).", "r²SCAN single point with electric field gradients on a coarser k-mesh as a check (10 atoms, 1,152 k-points): 96 s on 4 vCPUs (Intel Xeon).", "r²SCAN single point (10 atoms, 576 k-points): 32 s on 4 vCPUs (AMD EPYC).", "Together these used 14 vCPU-minutes."]}}